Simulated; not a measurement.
{"formula": "ZnSiO3", "space_group": "C2/c", "property": "vacancy", "of": {"defect": "Si vacancy", "charge": 0}, "method": {"name": "r²SCAN supercell, relaxed in a fixed cell", "program": "dft", "known_error": "In 25 pure metals the vacancy's energy was 0.3 eV from the measured one on average and up to 1.1 eV off, and five vacancies other than O's in compounds with a gap were 0.2 to 1.1 eV too low; no alloy or metallic compound was checked, and of magnetic compounds only two oxides, whose O vacancies were 0.3 and 0.9 eV too high."}, "notes": ["Those differ slightly, which adds to the error of any difference between the runs, and can by itself fail a check.", "Only the neutral defect was calculated, though in a crystal with a gap a charged one may cost less.", "The remaining notes are on the crystal's structure and ground state.", "The measured crystal that matches it was made under high pressure, and may be only metastable at normal pressure.", "The gap in r²SCAN is typically 20 to 30% too narrow, by our tests."], "values": {"formation_energy_with_its_atom_put_in_its_element_eV": null, "element_as": null, "change_of_net_moment_muB": null}, "structure": {"cell": {"a": 9.8, "b": 9.204, "c": 5.294, "beta": 111.72}, "sites": [["Zn", "4e", 0, 0.109, 0.25], ["Zn", "4e", 0, 0.766, 0.25], ["Si", "8f", 0.1976, 0.4154, 0.2334], ["O", "8f", 0.1207, 0.2606, 0.1253], ["O", "8f", 0.1231, 0.0865, 0.644], ["O", "8f", 0.1448, 0.4735, 0.4737]], "relaxed_in": "r²SCAN", "starting_structure": "a measured one from the Crystallography Open Database"}, "ground_state": {"method": "r²SCAN", "program": "dft", "energy_above_hull_meV_per_atom": 28, "magnetic_order": "none"}, "notes_on_the_results": {"notes": ["Its energy isn't settled. Of the 73 atoms over 5.1 Å away, it moves 1 by more than the 0.5 Å that is allowed. The largest such move is O's 0.52 Å, so the supercell may be too small for it, or the crystal unstable. In a supercell of 120 atoms that repeats every 10.6 Å, the calculation gave 12.72 eV for the vacancy, against Si (space group Fd-3m). A lone vacancy's energy in this crystal may be very different, so nothing here counts as a value. A learned potential (PET-OMat) gave DFT its first guess. Six further starting structures for DFT had a new bond or two between the vacancy's anions. Those gave no clearly lower form."]}, "run_times": {"this_property": ["The learned potential PET-OMat, relaxations of a supercell with a vacancy (119 atoms, 1 defect position): 2.7 min on 16 vCPUs (Intel Xeon).", "r²SCAN relaxation in a fixed cell, 11 runs (6 k-points): from 61 s (120 atoms, 7 steps) to 2.8 min (119 atoms, 15 steps) on 16 vCPUs (AMD EPYC), summing to 24 min.", "r²SCAN single point, 18 runs (119 atoms): from 43 s (6 k-points) to 2.4 min (6 k-points, spin-polarised) on 16 vCPUs, summing to 19 min.", "r²SCAN single point, 2 runs (20 atoms): 13 s (36 k-points) and 22 s (72 k-points) on 4 vCPUs (AMD EPYC).", "r²SCAN single point (119 atoms, 6 k-points, spin-polarised): 3.6 min on 16 vCPUs (AMD EPYC).", "Together these used 13 vCPU-hours.", "Its runs, timed or not, include those on the perfect crystal, but not any shared ones behind its element's energy."]}}